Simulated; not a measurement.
{"formula": "CoCrV4O12", "space_group": "P1", "property": "relaxed structure and formation energy", "method": {"name": "r²SCAN+U (U = 2.3 eV on Co, 1 eV on Cr and 1 eV on V)", "program": "dft", "known_error": "On oxides and halides with a U in our tests, it missed measured formation enthalpies by 0.03 eV per atom and volumes by 1% on average. Its competing phases and elements may have used any of our builds. Put on one zero, their energies agreed within 0.13 meV per atom in nine of ten, but about one magnetic run in fifty ended in another state."}, "notes": ["A learned potential took the relaxation's first steps, and DFT finished it. No distortion of lower symmetry was looked for, except any that an order of spins or orbitals brings, so the crystal may be unstable against one.", "The hull is built from a list of measured and predicted phases of these elements, in the same method. Most of those were relaxed by a learned potential and then loosely by DFT, which in a few left the potential's cell as it was.", "The energies of the metals with a U, and of O₂, F₂ and Cl₂, each have a shift that is fitted to measured formation enthalpies.", "A label such as V1 counts that element's sites, in the structure's order.", "The formation energy is relative to Co's fitted energy, Cr's fitted energy, V's fitted energy and O₂'s fitted energy.", "In our tests on oxides, the gap in r²SCAN with a U missed measured ones by 0.5 eV on average, and was about as often too wide as too narrow.", "r²SCAN+U can choose the wrong magnetic order, or give one to a crystal that really has none.", "With a U, an order of the d orbitals can distort a crystal far more than it really does."], "caution": "Some of these results are doubtful; see the notes after them.", "values": {"formation_energy_eV_per_atom": -2.221, "energy_above_hull_meV_per_atom": 49, "band_gap_eV": 0.35, "gap_is_direct": false, "least_direct_gap_eV": 0.43, "density_g_per_cm3": 3.56, "volume_Å3_per_atom": 13.14, "magnetic_order": "ferrimagnetic", "kind_of_order_is_decided_in_this_method": false, "net_moment_μB_per_formula_unit": 1.0, "dimensions_of_bonding": 3, "is_polar": true, "nearest_neighbours_Å": {"V–O": 1.64, "Cr–O": 1.96, "Co–O": 1.98}, "neighbours": {"Co": "6 O at 1.98 to 2.32 Å [CoO₆ octahedron, uneven bonds, angles 73 to 104°]", "Cr": "6 O at 1.96 to 2.04 Å [CrO₆ octahedron, angles 81 to 98°]", "V1, V2 and V4": "4 O at 1.64 to 1.77 Å [VO₄ tetrahedron, angles 107 to 113°]", "V3": "4 O at 1.70 to 1.84 Å [VO₄ tetrahedron, angles 102 to 119°]", "O1 and O2": "1 V at 1.64 to 1.67 Å and 1 Co at 1.98 to 2.02 Å (V–O–Co 141 to 150°)", "O3, O6 and O12": "1 V at 1.69 to 1.74 Å, 1 Cr at 1.98 to 2.04 Å and 1 Co at 2.10 to 2.32 Å", "O4, O5, O10 and O11": "2 V at 1.72 to 1.84 Å (136 to 141° apart)", "O7 and O8": "1 V at 1.66 to 1.70 Å and 1 Cr at 1.96 to 1.97 Å (V–O–Cr 146 to 155°)", "O9": "1 V at 1.78 Å, 1 Cr at 1.97 Å and 1 Co at 2.06 Å"}, "shortest_distances_of_other_pairs_Å": {"Co–Cr": 3.17, "Co–V": 3.23, "Cr–V": 3.25, "V–V": 3.25}, "lowest_mixture_of_other_formulas": [{"formula": "Cr2V4O13", "space_group": "P2_1/c", "share_of_atoms": 0.528, "formation_energy_eV_per_atom": -2.358, "structure_is_from": "the Materials Project"}, {"formula": "Co2V2O7", "space_group": "P2_1/c", "share_of_atoms": 0.306, "formation_energy_eV_per_atom": -2.01, "structure_is_from": "the Materials Project"}, {"formula": "VO2", "space_group": "P2_1/c", "share_of_atoms": 0.167, "formation_energy_eV_per_atom": -2.465, "structure_is_from": "our own calculations"}], "energy_above_that_mixture_meV_per_atom": 49}, "structure": {"cell": {"a": 5.704, "b": 6.631, "c": 6.71, "alpha": 83.75, "beta": 75.36, "gamma": 74.58}, "sites": [["Co", "1a", 0, 0, 0], ["Cr", "1a", 0.5114, 0.166, 0.8267], ["V", "1a", 0.0195, 0.8805, 0.5238], ["V", "1a", 0.0247, 0.4751, 0.1045], ["V", "1a", 0.5216, 0.2855, 0.3037], ["V", "1a", 0.5296, 0.6941, 0.7028], ["O", "1a", 0.0081, 0.704, 0.9697], ["O", "1a", 0.0202, 0.9998, 0.2969], ["O", "1a", 0.1473, 0.2652, 0.9423], ["O", "1a", 0.2201, 0.4527, 0.2677], ["O", "1a", 0.3281, 0.7467, 0.5339], ["O", "1a", 0.4297, 0.8833, 0.8766], ["O", "1a", 0.4688, 0.171, 0.544], ["O", "1a", 0.542, 0.4554, 0.81], ["O", "1a", 0.6198, 0.1245, 0.0882], ["O", "1a", 0.7311, 0.4597, 0.2471], ["O", "1a", 0.8293, 0.7022, 0.5592], ["O", "1a", 0.8856, 0.0549, 0.7122]], "relaxed_in": "r²SCAN+U (U = 2.3 eV on Co, 1 eV on Cr and 1 eV on V)", "before_relaxation": {"source": "a calculated one from the Alexandria database", "space_group": "C2", "cell": {"a": 10.062, "b": 9.096, "c": 5.901, "beta": 110.31}, "sites": [["Co", "2a", 0, 0, 0], ["Cr", "2b", 0, 0.1688, 0.5], ["V", "4c", 0.2022, 0.4957, 0.4918], ["V", "4c", 0.2027, 0.6789, 0.9912], ["O", "4c", 0.1145, 0.0081, 0.3962], ["O", "4c", 0.1147, 0.1664, 0.8916], ["O", "4c", 0.1392, 0.5976, 0.6937], ["O", "4c", 0.141, 0.576, 0.1977], ["O", "4c", 0.1435, 0.3205, 0.4739], ["O", "4c", 0.1475, 0.855, 0.978]]}}, "notes_on_the_results": {"notes": ["The crystal's relaxation began in space group C2 with 18 atoms in the primitive cell, and didn't keep that symmetry.", "Through its 6 O, Co shares edges with 2 Cr, and corners with 6 V. Through its 6 O, Cr shares edges with 2 Co, and corners with 6 V. Through their 4 O, V1 and V2 each share corners with 2 Co, 1 Cr and 2 V (V–O–V 136 to 141°). Through their 4 O, V3 and V4 each share corners with 1 Co, 2 Cr and 2 V (V–O–V 136 to 141°).", "Another structure of this formula, one from the Materials Project in space group C2, lies 4 meV per atom above the crystal, which counts as a tie, and has nearly the same volume.", "The magnetic order is undecided, since the lowest states are too close to rank with confidence.", "Occupations of the d shells' natural orbitals, out of 1 for each spin, with U = 2.3 eV on Co and 1 eV on Cr and 1 eV on V: Co, majority 1.00, 0.99 × 3, 0.98 and minority 0.98 × 2, 0.12, 0.11, 0.05; Cr, majority 0.97, 0.96 × 2, 0.34, 0.28 and minority 0.23, 0.22, 0.09 × 2, 0.08; V4, majority 0.37, 0.35, 0.33, 0.30, 0.28 and minority 0.35, 0.34, 0.31, 0.29, 0.27; V3, majority 0.90, 0.35, 0.31 × 2, 0.22 and minority 0.29, 0.27, 0.24, 0.20, 0.14. Other sites are left out.", "The electrons with a U may settle in several states, and this is the lowest that a search found in this cell. The orbitals with a U have less symmetry than the starting structure, and the atoms were free to follow.", "The band gap is indirect, from the zone-boundary point k = (0, 0, 0.5) to the zone-boundary point k = (0.5, 0, 0.5). Both edges of the gap belong to the majority spin. The least direct gap within one spin lies at a point near k = (0.23, 0.02, 0.48). Here k is in the reciprocal axes of the conventional cell."]}, "run_times": {"relaxation_and_ground_state": ["The learned potential PET-OMat, first guess at the structure, which DFT may not use (18 atoms): 12 s on 4 vCPUs (AMD EPYC).", "r²SCAN+U single point, 6 runs (18 atoms, 36 k-points, spin-polarised): 35 to 52 s each on 4 vCPUs (AMD EPYC), summing to 4.2 min.", "r²SCAN+U single point, 46 runs: from 11 s (18 atoms, 36 k-points, spin-polarised, light settings) to 2.1 min (36 atoms, 105 k-points, spin-polarised) on 16 vCPUs (AMD EPYC), summing to 41 min.", "r²SCAN+U search for the lowest filling of the orbitals, 3 runs (18 atoms, 12 k-points, spin-polarised, light settings): 47 s to 6.6 min each on 4 vCPUs (AMD EPYC), summing to 10 min.", "r²SCAN+U relaxation, 3 runs (18 atoms, spin-polarised): from 28 s (80 k-points, 3 steps) to 5.3 min (168 k-points, 19 steps) on 16 vCPUs (AMD EPYC), summing to 7.1 min.", "r²SCAN+U single point with band energies, 3 runs (18 atoms, 210 k-points, spin-polarised): from 41 s (bands at 15 k-points) to 85 s (bands at 297 k-points) on 16 vCPUs (AMD EPYC), summing to 3.0 min.", "Together these used 14 vCPU-hours."]}}